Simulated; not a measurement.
{"material": "amorphous Ge₁₃Se₅₀Te₃₇", "nominal_atomic_percent": {"Ge": 13.0, "Se": 50.0, "Te": 37.0}, "how_its_cells_were_made": "A learned potential (a NEP) cooled 6 melts of about 100 atoms (starting temperature 1200 K) at 0.7 K/ps, under 0.3 GPa, and another, PET-MAD, annealed them. VASP, in r²SCAN+rVV10 without spin, then relaxed each glass's atoms and volume at 0 K. The melts were cooled under a load, which was chosen to bring six trial glasses near their measured densities. So fast a quench leaves more disorder than a real glass has, and the composition may really crystallise or unmix.", "cell": "Number 2 of 6. One cell's values scatter about the glass's.", "atoms_in_the_cell": {"Ge": 13, "Se": 50, "Te": 37}, "structure": {"method": "A learned potential's quench, last relaxed in r²SCAN+rVV10 by our DFT code.", "cubic_cell_side_angstrom": 14.831, "positions_angstrom": {"Ge": [[10.12, 0.26, 5.95], [14.11, 10.59, 5.31], [5.0, 13.97, 9.05], [8.18, 13.12, 10.43], [9.75, 11.83, 13.26], [13.74, 4.74, 6.45], [1.67, 12.7, 14.16], [3.61, 1.25, 2.99], [2.84, 11.93, 11.4], [0.28, 7.16, 0.8], [2.63, 3.81, 4.5], [0.41, 10.66, 2.13], [11.15, 14.18, 8.62]], "Se": [[2.51, 6.19, 4.22], [13.88, 5.11, 0.76], [13.72, 8.8, 1.8], [6.72, 13.69, 12.23], [8.71, 4.05, 4.01], [9.88, 14.08, 13.97], [12.42, 8.92, 12.7], [11.13, 6.48, 9.99], [3.46, 9.62, 11.33], [1.38, 10.33, 4.25], [14.01, 12.7, 2.25], [4.96, 9.95, 4.23], [14.53, 6.32, 8.05], [5.75, 5.51, 2.41], [0.57, 12.03, 12.12], [14.79, 2.59, 6.8], [3.42, 13.94, 4.05], [12.26, 14.39, 14.32], [12.6, 11.89, 4.01], [11.67, 1.35, 7.4], [7.63, 11.57, 14.36], [5.75, 7.25, 10.14], [1.51, 2.42, 2.93], [9.55, 11.25, 10.94], [4.81, 2.83, 4.29], [14.44, 4.6, 12.16], [9.55, 9.53, 8.0], [2.21, 10.77, 0.65], [9.46, 12.26, 3.16], [4.73, 0.62, 0.96], [4.18, 11.28, 6.09], [14.25, 5.19, 4.16], [2.06, 3.66, 6.85], [11.09, 4.35, 9.13], [0.73, 7.93, 13.4], [0.06, 11.2, 7.46], [10.42, 0.65, 3.58], [2.87, 12.93, 9.24], [0.67, 14.49, 0.34], [6.45, 3.67, 9.29], [6.81, 12.47, 8.57], [12.84, 13.29, 9.97], [10.42, 12.85, 6.78], [3.87, 12.96, 13.27], [11.37, 4.58, 6.6], [9.36, 0.27, 9.89], [7.82, 0.83, 6.28], [12.85, 8.58, 5.23], [5.75, 0.54, 10.82], [4.56, 0.79, 7.38]], "Te": [[5.85, 7.62, 0.93], [12.04, 2.03, 14.74], [12.6, 1.88, 3.46], [4.6, 5.53, 8.62], [7.99, 3.45, 0.28], [11.31, 2.9, 12.17], [8.51, 7.96, 12.84], [2.65, 6.26, 1.53], [2.47, 14.73, 6.26], [11.64, 10.51, 14.48], [7.88, 9.55, 6.0], [14.43, 3.14, 10.03], [8.61, 7.8, 0.79], [8.42, 6.51, 5.04], [1.87, 5.15, 11.03], [11.41, 5.87, 0.91], [7.3, 5.13, 11.29], [5.42, 11.59, 2.31], [0.26, 0.68, 11.18], [5.37, 2.79, 14.61], [3.53, 2.92, 11.27], [7.13, 13.25, 3.58], [4.89, 9.67, 7.91], [6.3, 9.78, 13.09], [8.01, 3.35, 6.45], [11.33, 6.53, 13.0], [2.73, 7.96, 7.7], [8.54, 2.61, 12.49], [2.97, 6.7, 13.27], [9.16, 9.76, 3.58], [1.96, 1.58, 13.14], [1.42, 8.89, 10.05], [8.69, 7.41, 9.37], [12.49, 7.91, 7.62], [11.69, 4.5, 3.82], [12.88, 10.89, 8.99], [5.6, 6.35, 4.79]]}}, "density": {"method": "The volume that VASP's r²SCAN+rVV10 gave after the learned potential's quench.", "known_error": "It was about 4% under the measured density in 32 chalcogenide glasses and films.", "g_per_cm3": 4.89}, "thermal_conductivity": {"method": "Calculated by the harmonic theory of Allen and Feldman, in r²SCAN+rVV10 without spin, by our plane-wave PAW DFT code. That relaxed the cell's atoms again at its volume, to 0.003 eV/Å, and found its force constants by perturbation theory, at 300 eV and Γ. They were interpolated to 4×4×4 wavevectors. The long-ranged forces of the Born charges are left out in this cell, and the levels there are smeared by 0.05 eV. A mode's diffusivity sums its couplings to the others by the heat flux, and we gave that sum's delta function a Gaussian's standard deviation of 0.32 meV, which is four spacings of the lower half of the modes. The modes have Bose–Einstein statistics, and the structure is frozen at every temperature. Anharmonicity, the long free paths of sound waves, any electrons' heat and a film's interfaces are left out.", "known_error": "It usually reads low, and it failed its check on changes. For about 35 chalcogenide glasses and films at room temperature, it gave a median of about 0.75 of the measured value, and 0.6 to 1.15 for eight in ten. Most bulk selenides read about 0.7, as did Ge₂Sb₂Te₅, the best-measured film, while one laboratory's films and two Te-rich glasses mostly read high. It followed the changes among bulk Ge–Ga–Se glasses, but among like tellurides it did worse than assuming none. Other temperatures are unchecked, and many such glasses soften or crystallise below 600 K.", "cautions": ["Some of these results are doubtful; see the notes after them."], "at_300_k_w_per_m_k": 0.139, "along_x_y_and_z_at_300_k_w_per_m_k": [0.132, 0.131, 0.154], "by_temperature_w_per_m_k": {"100 K": 0.131, "150 K": 0.136, "200 K": 0.138, "250 K": 0.139, "300 K": 0.139, "400 K": 0.14, "500 K": 0.14, "600 K": 0.14}, "notes_on_the_results": {"cautions": ["In this cell, some interpolated modes away from Γ are imaginary, and are left out.", "Its response to a field was very uneven, or off by over 10% by the program's estimate, so it was run again without the field."]}}, "run_times": ["r²SCAN+rVV10 relaxation, perturbation theory with a field and Allen–Feldman sums in our DFT code (100 atoms): 2,879 s on 16 vCPUs (AMD EPYC).", "r²SCAN+rVV10 relaxation, perturbation theory and Allen–Feldman sums in our DFT code (100 atoms): 2,560 s on 16 vCPUs (AMD EPYC)."]}